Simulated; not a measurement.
{"formula": "Tl2SeO4", "space_group": "Pnma", "property": "the elastic constants, and the bulk, shear and Young's moduli", "method": {"name": "small strains, starting from the crystal as relaxed in revPBE+D3", "program": "our DFT code", "run_in": "revPBE+D3", "as_run": ["Our DFT code strained the relaxed crystal, in revPBE+D3."], "in_general": "The cell is strained slightly along each independent direction, its atoms are relaxed, and the elastic constants are read from the stresses, in the ground state's own method and magnetic order. The moduli are Hill's means for a dense polycrystal at 0 K. They say how a perfect crystal gives at first, and nothing of when it yields or breaks. Our DFT code, VASP or ABINIT gives the forces and stresses, and our own scripts fit the constants to them. Outside our DFT code they also relax the atoms, and they correct VASP's stress for its cutoff."}, "notes": ["Our DFT code strained the relaxed crystal, in revPBE+D3."], "caution": "Some of these results are doubtful; see the notes after them.", "values": {"bulk_modulus_in_GPa": null, "shear_modulus_in_GPa": null, "Young's_modulus_in_GPa": null}, "structure": {"cell": {"a": 8.305, "b": 6.251, "c": 11.319}, "sites": [["Tl", "4c", 0.0064, 0.25, 0.1993], ["Tl", "4c", 0.3327, 0.25, 0.9173], ["Se", "4c", 0.2736, 0.25, 0.5796], ["O", "4c", 0.2022, 0.25, 0.4402], ["O", "4c", 0.4745, 0.25, 0.5809], ["O", "8d", 0.2033, 0.0301, 0.6471]], "relaxed_in": "revPBE+D3", "starting_structure": "a measured one from the Crystallography Open Database"}, "notes_on_the_results": {"notes": ["Stiffness: a strain of about 1% moves atoms by up to 0.26 Å, too far for the stresses to be taken as linear in it, so there are no reliable elastic constants. The crystal is very soft along that motion, or unstable. Atoms of the site O3 move furthest, one of them roughly along [11−1], under the strain ε₁ = +1%, ε₄ = +1.5% (x along a and y in the plane of a and b).", "A linear fit to the stresses all the same gives, in GPa, C₁₁ = 111, C₁₂ = 81.6, C₁₃ = 77.0, C₂₂ = 106, C₂₃ = 78.2, C₃₃ = 90.5, C₄₄ = 8.8, C₅₅ = 13.8, C₆₆ = 11.1 (atoms relaxed under strains of about 1%, x along a and y in the plane of a and b). Hill's mean of those gives a bulk modulus of 85.9 GPa and a shear modulus of 11.3 GPa. These numbers may be far off, and don't count as results."], "on_the_method": {"caveats": ["D3's coefficients change steeply with this crystal's size, which may have given it a false cell, energy, modulus or magnetic order."]}}, "run_times": {"this_calculation": ["Our DFT code, revPBE+D3 relaxation in a fixed cell for the elastic constants, 6 runs (28 atoms, 36 k-points): from 16 s (5 steps) to 52 s (6 steps) on 16 vCPUs, summing to 2.9 min."]}}